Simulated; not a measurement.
{"formula": "Sr2SiO4", "space_group": "P2_1/c", "property": "vacancy", "of": {"defect": "Sr vacancy", "site": ["Sr", "4e", 0.3135, 0.1579, 0.0767], "charge": 0}, "method": {"name": "r²SCAN supercell, relaxed in a fixed cell", "program": "dft", "known_error": "In 25 pure metals the vacancy's energy was 0.3 eV from the measured one on average and up to 1.1 eV off, and five vacancies other than O's in compounds with a gap were 0.2 to 1.1 eV too low; no alloy or metallic compound was checked, and of magnetic compounds only two oxides, whose O vacancies were 0.3 and 0.9 eV too high."}, "notes": ["Those differ slightly, which adds to the error of any difference between the runs, and can by itself fail a check.", "It is in a supercell of 112 atoms that repeats every 12.1 Å.", "In the compound the chemical potential of Sr is at most its element's, and wherever it is lower, the vacancy costs less by as much.", "Only the neutral defect was calculated, though in a crystal with a gap a charged one may cost less.", "An element's sites are numbered in the order in which the structure lists them.", "The remaining notes are on the crystal's structure and ground state.", "The gap in r²SCAN is typically 20 to 30% too narrow, by our tests."], "caution": "Some of these results are doubtful; see the notes after them.", "values": {"formation_energy_with_its_atom_put_in_its_element_eV": 9.15, "the_same_with_no_atom_moved_eV": 10.51, "element_as": "fcc Sr (space group Fm-3m, ferromagnetic in r²SCAN, unlike the real metal; the moments lower that metal by about 8 meV per Sr atom)", "change_of_net_moment_muB": 2.0}, "structure": {"cell": {"a": 5.672, "b": 7.089, "c": 11.007, "beta": 117.84}, "sites": [["Sr", "4e", 0.0296, 0.0004, 0.3026], ["Sr", "4e", 0.3135, 0.1579, 0.0767], ["Si", "4e", 0.3394, 0.7212, 0.0812], ["O", "4e", 0.155, 0.6773, 0.6411], ["O", "4e", 0.2428, 0.6817, 0.4291], ["O", "4e", 0.2908, 0.0042, 0.5699], ["O", "4e", 0.3459, 0.2307, 0.8222]], "relaxed_in": "r²SCAN", "starting_structure": "a calculated one from the Materials Project"}, "ground_state": {"method": "r²SCAN", "program": "dft", "energy_above_hull_meV_per_atom": 0, "magnetic_order": "none"}, "notes_on_the_results": {"notes": ["Of the sites that DFT relaxed, the cheapest is Sr2.", "Relaxing moves the nearest atoms: 6 O by 0.03 to 0.35 Å outwards. The distances that shorten by 0.4 Å or more, to under 3.6 Å, are 1 O–Sr from 3.37 to 2.96 Å and 2 O–O from 2.92 to 2.45 Å.", "The crystal's gap in r²SCAN is 5.40 eV, and the vacancy leaves 2.0 empty states in it, about 0.5 eV above the valence band.", "Many real oxides, nitrides and halides trap a hole on one or two anions beside a cation's vacancy, and a functional without exact exchange tends to spread it. So such a vacancy's empty levels may lie much deeper in the gap, and nothing here shows that it is a shallow acceptor.", "A learned potential (PET-OMat) gave DFT its first guesses, and found no other low minimum by pushing the atoms around this vacancy. From the undistorted crystal, DFT reached the same energy. Eight further starting structures for DFT had a new bond between two of the vacancy's anions. Those gave no clearly lower form. Also relaxed: Sr1 from a starting structure with bonded anions, 0.65 eV higher (its largest move is O's 0.86 Å and its shortest new contact is O–O at 1.50 Å); Sr1 from its first guess, 0.84 eV higher (its largest move is Sr's 0.36 Å); Sr1 from a starting structure with bonded anions, 1.84 eV higher (its largest move is O's 2.36 Å and its shortest new contact is O–O at 1.48 Å); Sr2 from a starting structure with bonded anions, 1.85 eV higher; Sr2 from a starting structure with bonded anions, 2.14 eV higher; Sr1 from a starting structure with bonded anions, 2.33 eV higher."]}, "run_times": {"this_property": ["The learned potential PET-OMat, relaxations of a supercell with a vacancy (111 atoms, 2 defect positions): 91 s on 16 vCPUs (Intel Xeon).", "r²SCAN relaxation in a fixed cell, 20 runs (4 k-points): from 42 s (112 atoms, 5 steps) to 3.4 min (111 atoms, spin-polarised, 14 steps) on 16 vCPUs (AMD EPYC), summing to 36 min.", "r²SCAN single point, 36 runs (111 atoms, spin-polarised): from 41 s to 2.9 min (both of those: 4 k-points) on 16 vCPUs (AMD EPYC), summing to 38 min.", "r²SCAN single point, 2 runs (28 atoms): 11 s (16 k-points) and 20 s (48 k-points) on 4 vCPUs (AMD EPYC).", "r²SCAN single point, 7 runs (111 atoms, 4 k-points, spin-polarised): 2.8 to 4.1 min each on 16 vCPUs (AMD EPYC), summing to 23 min.", "Together these used 26 vCPU-hours.", "Its runs, timed or not, include those on the perfect crystal, but not any shared ones behind its element's energy."]}}